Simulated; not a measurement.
{"film": "amorphous Ga–Zn oxide (Ga:Zn = 2:1)", "defect": "one F in place of an O", "series": "F atoms in place of O in amorphous Ga–Zn oxide (Ga:Zn = 2:1), from site to site", "method": "Plane-wave PAW DFT in our DFT code, at the one k-point (¼, ¼, ¼) and at the film's own fixed lattice. r²SCAN found the structures, with the middle of a smooth cutoff at 330 eV in the searches and then at 540 eV. HSE06, DD-PBE0 and HISS are single points at those structures, at 510 eV. DD-PBE0 has 1/ε∞ = 0.313 of exact exchange, by the film's calculated ε∞, and HISS is a double range-separated hybrid. An even number of electrons was relaxed without spin, and then tested for a lower magnetic state in r²SCAN, but not in the hybrids. \"HSE06, relaxed\" is no single point, but has each structure converged again in HSE06. At each charge DFT relaxed starting structures about the site. Where a first round of those gave a form of the wanted sort, with an even number of electrons, a learned potential proposed more. The lowest form of that sort was taken, which needn't be the lowest in the cell. Where hops were searched, it then settled, step by step, into any lower minimum that it reaches with its charge kept, either over less than 0.2 eV or, if that minimum is no hop away, by a way no higher than its lowest hop. The film wasn't annealed about it. At +1 it's the ion F⁻ at the chosen O's site, or within 2.5 Å of it. At −1, r²SCAN searched for a form that traps two further electrons on metals, of which one lies within 4.2 Å of that site or of the ion. Where there is none, or the level (+1/−1) lies over the conduction edge, it's a shallow donor as far as this search shows, and any such trap is at most metastable. Its starts had the ion at or beside its site, so that form and level are for an ion that has had no time to diffuse away. Parting into a neutral vacancy and a distant ion is often lower, and is estimated apart, where both were calculated. That adds the vacancy's formation energy to that of the added ion that is its cell's lowest in r²SCAN, with no interaction or barrier. Charge 0 wasn't searched, since all three traps of one electron that we tested gave it to the band in a larger cell. A formation energy has the Fermi level at the same method's conduction edge, counts F from ½F₂ and O from ½O₂ at rest, and has Kumagai and Oba's correction for a charge's images. A level (q/q′) is the Fermi level at which those charges' lowest forms tie. Unless they say otherwise, levels are counted from the same method's conduction edge in the perfect cell, with its atoms at rest, so a positive one is in the band. The valence edge is that cell's highest filled level, and a level under it means that the holes would rather be in the band. Two charges' forms may lie at different places, and what is calculated from both then includes the energy of that move. The edges are from a 2×2×2 mesh through Γ. Electrons that spread over more than a quarter of the atoms are the band's, and give no value. Atoms' charges and spins, lengths and harmonic wavenumbers are r²SCAN's, the last with all but the defect's own atoms held. A free energy adds the ideal gases, those atoms' modes and an O₂'s spin states, less the chosen O's three modes for each O of the film that those atoms include or replace, and no other change in the film's vibrations or edges. To see whether the glass itself had relaxed, each of r²SCAN's forms was undone and relaxed, which can miss a gain. A form one hop away wasn't, and may include one. It's the end of a hop that was recorded, and others may end lower. In, Ga and Zn count as bonded to O, F or N within 2.65, 2.35 and 2.5 Å, and to Cl within 0.35 more. Two anions are bonded within 2.1 Å, or 2.3 with Cl. A metal's count of O leaves out an added O₂. Its bond to O is broken or made if it passes that length by 0.15 Å on both sides. Coordinates are in Å from the middle of the defect's anions, or from the O that has most of a lone hole, as are a form's distances to the chosen site and to other forms. The film's change leaves out any atom that is added or taken out, with its bonds.", "film's_making": "The film is modelled by 8 cubic, periodic and stoichiometric cells of 168 atoms, with no surface and no hydrogen of their own. A learned potential cooled each from a melt, at 10 K/ps from 1,900 to 700 K, at no pressure. r²SCAN relaxed the cells to zero pressure, though a cube keeps a shear stress of about 1 GPa, and aged them: it put a vacancy (neutral, and +2) or a proton at each O, or a hydride beside each metal atom, relaxed, undid that and relaxed again, and kept any form that was over 0.04 eV lower with no O–O or metal–metal bond. A wider search can still find lower ones. A sputtered or ALD film isn't made so, and its structure may differ.", "known_errors": "At 30 sites of ten such defects in three compositions, r²SCAN's search was repeated with up to twice the starts and other random shakes. Of their 55 forms, 51 kept their energy within 0.05 eV. The other four differed by 0.3 to 0.5 eV (20 to 35% of r²SCAN's mean gap), two each way, so a search can miss a lower form. The two that fell were among the five traps beside F or Cl, so the level (+1/−1) may well be too high, there by 0.15 eV. In cells four times as large, relaxed again in r²SCAN at the lower cutoff and with no new search, 55 formation energies moved by 0.13 eV, and 39 levels by 0.12 (root mean squares; both about 9% of that gap). Those of charged added O, of two holes and of two trapped electrons moved by up to 0.5. At the same structures, 16 r²SCAN levels differed in VASP by 0.04 eV, and 47 formation energies by 0.08 (root mean squares; 3 and 6% of that gap). From each method's conduction edge, 27 two-electron levels of added O, and of N, F or Cl in an O's place, lay on average 0.60 eV higher in r²SCAN than in the RPA with G₀W₀'s edge, and 0.42 higher in HSE06 (20 and 14% of G₀W₀'s gap). DD-PBE0's and HISS's differed from the RPA's by 2 and 4% of it (root mean squares).", "lab_check": "No energy or level of this defect in an amorphous film was compared with a measurement, so those and their trends with composition are unchecked. In crystals, the enthalpies of making ZnF₂ and GaF₃ from their metals' oxides and F₂, with O₂ given off, were compared with measured ones, at 298 K and with r²SCAN's harmonic modes. HSE06's were 2.5% off (0.05 eV for each F; a root mean square), within our bar of 0.2 eV, r²SCAN's and DD-PBE0's 3%, and HISS's 6%. In crystalline In₂O₃ and ZnO, r²SCAN's search found no form that traps further electrons. That agrees with measured films of In₂O₃ and (Mg,Zn)O, in which F is a shallow donor, though most of their F gives no carrier. HSE06's gap of amorphous InGaZnO₄ is 21% under measured ones, and DD-PBE0's and HISS's are 8 to 9% over.", "cell": {"atoms": "Ga48 Zn24 O96", "side_Å": 12.69, "film's_density_g/cm³": 5.08}, "site": "cell 3, site 167 (Ga3), an O that was chosen at random, apart from its cell's others", "that_O_in_the_perfect_film": {"its_metals_(and_how_many_O_each_has)": "Ga at 1.84 Å (4 O), Ga at 1.86 Å (4 O), Ga at 1.89 Å (5 O)", "Bader_charge_e": -1.33, "electron's_potential_energy_over_the_mean_at_O_eV": -0.31, "atoms_within_3.5_Å_of_it_xyz": "O 0.00 0.00 0.00; Ga -1.20 1.29 -0.54; Ga 0.35 -0.33 1.80; Ga 0.88 -0.97 -1.36; O 0.90 -2.66 -0.51; O 0.31 1.39 2.48; O -0.18 2.54 -1.45; O 2.81 -0.63 -0.83; O -2.02 0.73 -2.11; O 1.06 0.23 -2.84; O 1.99 -1.09 2.07; O -0.84 -1.44 2.62; O -0.51 -1.82 -2.50; O -2.23 2.11 0.72; Zn -0.37 1.52 -3.11"}, "cell's_gap_eV": {"r²SCAN": 1.63, "HSE06": 2.83, "DD-PBE0": 4.18, "HISS": 3.8, "HSE06, relaxed": 2.89}, "calculated_static_permittivity_in_the_correction": 10.4, "charges": [{"charge": "+1", "starting_structures": "26", "it_is": "a fluoride ion", "its_anions": [{"atom": "F", "its_metals_(and_how_many_O_each_has)": "Ga at 1.93 Å (4 O), Ga at 1.94 Å (4 O)", "Bader_charge_e": -0.78}], "from_the_chosen_site_Å": 0.19, "film's_change": {"furthest_move": "O by 1.44 Å", "move_over_0.5_Å": "5 O, 3 Ga and 3 Zn", "bonds_broken": "2 Ga–O and 6 Zn–O", "bonds_made": "5 Ga–O and 4 Zn–O"}, "its_own_atoms'_wavenumbers_cm⁻¹": [434, 302, 192], "formation_energy_eV": {"r²SCAN": 0.18, "HSE06": 0.55, "DD-PBE0": 1.18, "HISS": 1.15, "HSE06, relaxed": 0.58}, "of_which_the_images'_correction_in_r²SCAN_eV": 0.14, "to_add_for_a_free_energy_eV": {"against": "1 bar of F₂ and 0.2 bar of O₂"}}, {"charge": "−1", "starting_structures": "42, of which 17 shared their charge with a band, or had no bond to hold it and 1 trapped their charge on other atoms", "it_is": "a fluoride ion, with two electrons trapped near it", "its_anions": [{"atom": "F", "its_metals_(and_how_many_O_each_has)": "Ga at 1.95 Å (4 O), Ga at 1.95 Å (2 O)", "Bader_charge_e": -0.8}], "trapped_electrons": {"of_the_highest_filled_level": "Ga with 2 O has 21% (and gains 0.70 e), Ga with 3 O has 15% (and gains 0.50 e)", "closest_of_those_metals": "Ga–Ga at 2.42 Å, against 3.24 in the perfect film"}, "from_the_chosen_site_Å": 1.25, "film's_change": {"furthest_move": "O by 1.28 Å", "move_over_0.5_Å": "7 O, 3 Ga and 1 Zn", "bonds_broken": "2 Ga–O and 2 Zn–O", "bonds_made": "2 Ga–O and 4 Zn–O"}, "its_own_atoms'_wavenumbers_cm⁻¹": [408, 315, 219], "trapped_electrons'_Kohn–Sham_level_from_the_conduction_edge_eV": {"r²SCAN": -1.24, "HSE06": -2.06, "DD-PBE0": -3.27, "HISS": -2.77, "HSE06, relaxed": -2.05}, "formation_energy_eV": {"r²SCAN": 1.52, "HSE06": 1.44, "DD-PBE0": 1.07, "HISS": 1.59, "HSE06, relaxed": 1.42}, "of_which_the_images'_correction_in_r²SCAN_eV": 0.09, "to_add_for_a_free_energy_eV": {"against": "1 bar of F₂ and 0.2 bar of O₂"}}], "between_the_charges'_forms_in_r²SCAN_Å": {"+1 and −1": 1.1}, "levels_from_the_conduction_edge_eV": {"(+1/−1)": {"r²SCAN": 0.67, "HSE06": 0.45, "DD-PBE0": -0.05, "HISS": 0.22, "HSE06, relaxed": 0.42}}, "stablest_of_these_charges_at_the_conduction_edge,_before_any_hop": {"r²SCAN": "+1", "HSE06": "+1", "DD-PBE0": "−1", "HISS": "+1", "HSE06, relaxed": "+1"}, "those_methods_agree_on_it": false, "formation_energy_of_this_site's_bare_vacancy,_before_any_settling_elsewhere,_by_charge_eV": {"+2": {"r²SCAN": 5.4, "HSE06": 5.73, "DD-PBE0": 6.93, "HISS": 6.88, "HSE06, relaxed": 5.77}, "0": {"r²SCAN": 4.63, "HSE06": 4.5, "DD-PBE0": 4.67, "HISS": 5.03, "HSE06, relaxed": 4.49}}, "energy_of_filling_it_from_½F₂,_with_electrons_at_the_conduction_edge_eV": {"from charge 0 to +1": {"r²SCAN": -4.44, "HSE06": -3.96, "DD-PBE0": -3.49, "HISS": -3.88, "HSE06, relaxed": -3.92}, "from charge +2 to +1": {"r²SCAN": -5.22, "HSE06": -5.18, "DD-PBE0": -5.76, "HISS": -5.73, "HSE06, relaxed": -5.19}}, "if_it_parts_into_that_vacancy_and_a_distant_ion": {"added_ions_compared_in_this_cell": 2, "level_(+1/−1)_with_that_sum,_from_the_conduction_edge_eV": {"r²SCAN": 0.5, "HSE06": 0.25, "DD-PBE0": -0.3, "HISS": -0.11, "HSE06, relaxed": 0.22}}, "notes": ["At charge +1, this is the form into which it settled while its hops were searched, 0.22 eV under the first search's lowest in r²SCAN. ", "At charge +1, the film doesn't go back once the defect is undone, but in r²SCAN stays 0.61 eV over where it began.", "At charge −1, the film doesn't go back once the defect is undone, but in r²SCAN stays 0.51 eV over where it began.", "In r²SCAN, HSE06, HISS and relaxed HSE06 it's a shallow donor here, unless the ion can leave its site behind, and this form at −1 is at most metastable."], "note_on_the_runs": "A run of rough relaxations has up to four, with the time of all and the steps of the longest.", "run_times": ["rough r²SCAN relaxations of a search, in our DFT code, 45 runs (168 atoms): 66 to 2,109 s each on 4 vCPUs (AMD EPYC, AMD EPYC 9755, Intel Xeon).", "relaxations with a learned potential, and not DFT (168 atoms): 5 s on one shared H100.", "r²SCAN relaxation and single point, in our DFT code, 6 runs (168 atoms): 171 to 594 s each on 8 vCPUs (AMD EPYC, AMD EPYC 9755, Intel Xeon).", "single points in HSE06, DD-PBE0, HISS, with the search for lower states, in our DFT code, 4 runs (168 atoms): 39 to 70 s each on one H100.", "HSE06 relaxation and single point, in our DFT code, 4 runs (168 atoms): 20 to 47 s each on one H100.", "r²SCAN force constants by finite differences, in our DFT code, 4 runs (168 atoms): 183 to 326 s each on 8 vCPUs (AMD EPYC, AMD EPYC 9755).", "the molecule F₂ in each method, with its modes, in our DFT code (2 atoms): 292 s on 8 vCPUs (AMD EPYC).", "the molecule O₂ in each method, in our DFT code (2 atoms): 43 s on one H200.", "single points in r²SCAN, HSE06, DD-PBE0, HISS, with the search for lower states, in our DFT code (168 atoms): 125 s on one H100.", "single points in HSE06, with the search for lower states, in our DFT code (168 atoms): 35 s on one H100."]}